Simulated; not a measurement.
{"formula": "Y3IrAu2Zn3", "space_group": "P-62m", "property": "electric field gradients and quadrupole couplings", "method": {"name": "r²SCAN", "program": "dft", "known_error": "These runs use's own PAW data, which differ from the ground state's."}, "notes": ["The gradients are for atoms at rest. Vzz is the tensor's principal value of largest size. A coupling is the size of eQVzz/h, for the isotope's tabulated quadrupole moment Q (Stone, IAEA, INDC(NDS)-0833, 2021).", "Spin–orbit coupling is left out, which can move the gradients at and beside Ir and Au. In our tests it moved some heavy elements' by next to nothing, and Bi's in Bi₂Se₃ by over half."], "caution": "Some of these results are doubtful; see the notes after them.", "values": {"sites": {"Y": {"Vzz_1e21_V_per_m2": 1.83, "asymmetry": 0.38}, "Ir": {"Vzz_1e21_V_per_m2": null}, "Au": {"Vzz_1e21_V_per_m2": 8.26, "asymmetry": 0.0, "Vzz_axis": "along c", "isotope": "197Au", "quadrupole_coupling_size_MHz": 109, "highest_NQR_line_MHz": 54.6}, "Zn": {"Vzz_1e21_V_per_m2": 3.84, "asymmetry": 0.34, "isotope": "67Zn", "quadrupole_coupling_size_MHz": 11.3, "highest_NQR_line_MHz": 3.33}}}, "structure": {"cell": {"a": 7.19, "c": 4.061}, "sites": [["Y", "3f", 0.3971, 0, 0], ["Ir", "1a", 0, 0, 0], ["Au", "2d", "1/3", "2/3", 0.5], ["Zn", "3g", 0.7675, 0, 0.5]], "relaxed_in": "r²SCAN", "starting_structure": "a calculated one from the Open Quantum Materials Database"}, "ground_state": {"method": "r²SCAN", "program": "dft", "energy_above_hull_meV_per_atom": 22, "magnetic_order": "none"}, "notes_on_the_results": {"notes": ["In 10²¹ V/m², Vzz comes out as −0.48 (asymmetry 0.00) at Ir. That isn't given as a value, since it changes much with the k-points.", "By Löwdin's projections in the DFT code, Au's d orbitals hold 9.61 electrons, and dxy + dx²−y² − (dxz + dyz)/2 − dz² is +0.03, with z along the axis of Vzz. These counts move charge from anions to cations, so they compare only between sites with like neighbours, and to about 0.03 electron. A positive imbalance makes Vzz more positive, but uneven p orbitals, which aren't counted, often outweigh it.", "The gradient at Au is less sure than the known error says. Those of linear gold(I) were 11 to 38% too small, and those of square-planar gold(III) up to 1.9 mm/s off, most of all where the measured one is near zero.", "At Y and Zn, a coarser mesh of k-points may change the gradient by up to a quarter, or by 0.04 × 10²¹ V/m² where it is small."]}, "run_times": {"this_property": ["r²SCAN single point with electric field gradients (9 atoms, 2,880 k-points): 2.0 min on 4 vCPUs (Intel Xeon).", "r²SCAN single point with electric field gradients on a coarser k-mesh as a check (9 atoms, 1,296 k-points): 75 s on 4 vCPUs (Intel Xeon).", "r²SCAN single point (9 atoms, 588 k-points): 35 s on 4 vCPUs (AMD EPYC).", "Together these used 15 vCPU-minutes."]}}